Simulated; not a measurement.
{"formula": "Al3Te3I", "space_group": "Pnma", "property": "orbital make-up of the electronic states", "method": {"name": "r²SCAN+rVV10, with Löwdin's projections of the states", "program": "our DFT code", "known_error": "In our tests on 61 crystals, our DFT code and VASP agreed within 0.05 eV on a centre and 1 point on a share nine times in ten, but another choice of orbitals often changes a share by 10 to 60% of itself, and typically moves a centre by 0.1 eV, or by 0.3 for an early metal's d and 0.7 for a metal's p."}, "notes": ["Our DFT code projects the states on free atoms' orbitals, made orthogonal by Löwdin's method, and our own script averages over energy, so counts and shares are approximate.", "A shell's centre is the mean energy of the middle 80% of its filled states, over all its element's atoms, and its marks are the means around their 10% and 90% points. Its count includes its share of the bonds, so a formally empty shell has one too.", "Energies are from the valence-band top, and states are counted down to −17 eV. A shell may have gaps between its marks, so its centre is a mean and needn't be a level. Weight in a distant band can pull a mark far out, and the centre too.", "The shares of the highest filled and the lowest empty state are means over any states that are degenerate with them. Those within 0.3 eV can differ, since a flatter band nearby can outweigh that state.", "The rest of the states lies in shells that aren't named, such as most elements' outer s, or in no orbital, as between the atoms.", "These states are calculated without spin–orbit coupling, which would split I 5p and Te 5p.", "The remaining notes are on the crystal's structure and ground state.", "The gap in r²SCAN+rVV10 is typically 20 to 30% too narrow, by our tests."], "structure": {"cell": {"a": 11.303, "b": 4.107, "c": 19.886}, "sites": [["Al", "4c", 0.0481, 0.25, 0.1008], ["Al", "4c", 0.1651, 0.25, 0.6324], ["Al", "4c", 0.169, 0.25, 0.9924], ["Te", "4c", 0.0923, 0.25, 0.8657], ["Te", "4c", 0.177, 0.25, 0.4996], ["Te", "4c", 0.2258, 0.25, 0.1904], ["I", "4c", 0.4521, 0.25, 0.8313]], "relaxed_in": "r²SCAN+rVV10", "starting_structure": "a measured one from the Crystallography Open Database"}, "values": {"filled_shells": {"Al 3p": {"electrons_per_atom": 1.9, "centre_eV": null, "lower_mark_eV": null, "upper_mark_eV": -0.8}, "Te 5s": {"electrons_per_atom": 1.7, "centre_eV": -10.81, "lower_mark_eV": -11.6, "upper_mark_eV": -6.1}, "Te 5p": {"electrons_per_atom": 4.3, "centre_eV": -2.39, "lower_mark_eV": -5.0, "upper_mark_eV": -0.8}, "I 5p": {"electrons_per_atom": 5.3, "centre_eV": -1.85, "lower_mark_eV": -3.9, "upper_mark_eV": -0.7}}, "shares_within_0.3_eV_of_the_valence_band_top_percent": {"Te 5p": 55, "Al 3p": 27, "I 5p": 6, "Te 5s": 1, "the rest": 11}, "shares_within_0.3_eV_of_the_conduction_band_bottom_percent": {"Al 3p": 44, "Te 5p": 26, "Te 5s": 5, "I 5p": 1, "the rest": 23}, "shares_of_the_highest_filled_state_percent": {"Te 5p": 54, "Al 3p": 25, "I 5p": 2, "Te 5s": 1, "the rest": 18}, "shares_of_the_lowest_empty_state_percent": {"Al 3p": 51, "Te 5p": 16, "Te 5s": 10, "I 5p": 1, "the rest": 22}}, "ground_state": {"method": "r²SCAN+rVV10", "program": "our DFT code", "energy_above_hull_meV_per_atom": 0, "magnetic_order": "none"}, "notes_on_the_results": {"notes": ["Part of Al 3p lies far down, among the s bands, which pull its lower mark down to −11.2 eV, and can pull its centre too, which comes out at −3.99 eV, so neither is given as a value."]}, "run_times": {"this_property": ["Our DFT code, r²SCAN+rVV10 single point with density of states (28 atoms, 54 k-points, 210-point k-mesh for the density of states): 96 s on 16 vCPUs (AMD EPYC)."]}}